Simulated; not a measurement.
{"formula": "Li3MnV(P2O7)2", "space_group": "P1", "property": "band gap", "method": {"name": "HSE06, without phonons or spin–orbit coupling", "program": "dft", "known_error": "In our tests on 44 magnetic insulators of 3d metals, HSE06 missed the measured gap, mostly an edge of absorption, by 0.7 eV on average, and was usually too wide."}, "notes": ["The least direct gap is taken within one spin.", "Excitations within a partly filled d shell can absorb light far below this gap.", "Coordinates of k are in the reciprocal axes of the conventional cell.", "The remaining notes are on the crystal's structure and ground state.", "r²SCAN+U can choose the wrong magnetic order, or give one to a crystal that really has none."], "caution": "The crystal's structure or ground state is in some doubt; see the notes after the results.", "values": {"band_gap_eV": 3.3, "gap_type": "indirect, but nearly direct", "valence_top_at": "zone-boundary point k = (0.5, 0, −0.5)", "conduction_bottom_at": "zone-boundary point k = (0.5, 0.5, 0)", "least_direct_gap_eV": 3.31, "least_direct_gap_at": "zone-boundary point k = (0.5, 0, −0.5)", "sizes_of_the_largest_moments_within_atomic_spheres_μB": {"Mn": 4.19, "V": 1.56}}, "structure": {"cell": {"a": 4.972, "b": 7.026, "c": 8.226, "alpha": 89.25, "beta": 89.84, "gamma": 70.79}, "sites": [["Li", "1a", 0, 0, 0], ["Li", "1a", 0.1054, 0.5652, 0.6891], ["Li", "1a", 0.4577, 0.2455, 0.1962], ["Mn", "1a", 0.477, 0.1735, 0.8209], ["V", "1a", 0.0635, 0.6277, 0.3412], ["P", "1a", 0.0607, 0.9834, 0.6166], ["P", "1a", 0.4815, 0.816, 0.1348], ["P", "1a", 0.6777, 0.3819, 0.5149], ["P", "1a", 0.8825, 0.4285, 0.022], ["O", "1a", 0.0512, 0.4247, 0.1786], ["O", "1a", 0.0708, 0.4074, 0.875], ["O", "1a", 0.1163, 0.7842, 0.5286], ["O", "1a", 0.1967, 0.7836, 0.1702], ["O", "1a", 0.3224, 0.0411, 0.6373], ["O", "1a", 0.4061, 0.0159, 0.0412], ["O", "1a", 0.4784, 0.4312, 0.3682], ["O", "1a", 0.5203, 0.4137, 0.6749], ["O", "1a", 0.6468, 0.648, 0.0061], ["O", "1a", 0.6671, 0.8078, 0.2798], ["O", "1a", 0.7303, 0.2727, 0.0321], ["O", "1a", 0.8435, 0.1449, 0.4957], ["O", "1a", 0.9044, 0.4852, 0.5095], ["O", "1a", 0.9076, 0.9767, 0.7773]], "relaxed_in": "r²SCAN+U (U = 1.7 eV on Mn and 1 eV on V)", "starting_structure": "a calculated one from the Materials Project"}, "ground_state": {"method": "r²SCAN+U", "program": "dft", "energy_above_hull_meV_per_atom": 13, "band_gap_eV": 1.72, "magnetic_order": "ferromagnetic", "kind_of_order_is_decided_in_this_method": false}, "notes_on_the_results": {"notes": ["Both edges belong to the majority spin.", "The remaining notes are on the crystal's structure and ground state.", "The magnetic order is undecided, since the lowest states are too close to rank with confidence.", "The gap depends on the order: in r²SCAN+U and on the same k-points, another state, with opposed spins and no net moment, has a gap that is 0.11 eV wider."]}, "run_times": {"this_property": ["HSE06 single point with band energies (23 atoms, 30 k-points, bands at 7 k-points, spin-polarised): 1.9 min on 16 vCPUs (Intel Xeon)."]}}